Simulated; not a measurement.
{"formula": "BaAg2SiSe2S2", "space_group": "C2", "property": "orbital make-up of the electronic states", "method": {"name": "r²SCAN+rVV10, with Löwdin's projections of the states", "program": "our DFT code", "known_error": "In our tests on 61 crystals, our DFT code and VASP agreed within 0.05 eV on a centre and 1 point on a share nine times in ten, but another choice of orbitals often changes a share by 10 to 60% of itself, and typically moves a centre by 0.1 eV, or by 0.3 for an early metal's d and 0.7 for a metal's p."}, "notes": ["Our DFT code projects the states on free atoms' orbitals, made orthogonal by Löwdin's method, and our own script averages over energy, so counts and shares are approximate.", "A shell's centre is the mean energy of the middle 80% of its filled states, over all its element's atoms, and its marks are the means around their 10% and 90% points. Its count includes its share of the bonds, so a formally empty shell has one too.", "Energies are from the valence-band top, and states are counted down to −12 eV, or −17 for Ba 5p, Si 3p, Se 4p and S 3p. A shell may have gaps between its marks, so its centre is a mean and needn't be a level. Weight in a distant band can pull a mark far out, and the centre too.", "The shares of the highest filled and the lowest empty state are means over any states that are degenerate with them. Those within 0.3 eV can differ, since a flatter band nearby can outweigh that state.", "The empty d shell of Ba is projected on for the shares, and not for the counts.", "The d shell of Ba is wide enough to take in part of the neighbours' states, so its weight in the filled states can be too high.", "These states are calculated without spin–orbit coupling, which would split Ba 5p and Se 4p.", "The remaining notes are on the crystal's structure and ground state.", "r²SCAN+rVV10 puts Cu's and Ag's filled d levels too high, so such a compound's gap is typically 0.6 to 1.1 eV too narrow, and can close."], "caution": "Some of these results are doubtful; see the notes after them.", "values": {"filled_shells": {"Ag 4d": {"electrons_per_atom": 9.8, "centre_eV": -4.27, "lower_mark_eV": -5.4, "upper_mark_eV": -2.7}, "Ba 5p": {"electrons_per_atom": 6.0, "centre_eV": -13.6, "lower_mark_eV": -14.3, "upper_mark_eV": -13.1}, "Si 3p": {"electrons_per_atom": 2.2, "centre_eV": null, "lower_mark_eV": null, "upper_mark_eV": -3.5}, "Se 4p": {"electrons_per_atom": 4.9, "centre_eV": -3.48, "lower_mark_eV": -6.2, "upper_mark_eV": -1.5}, "S 3p": {"electrons_per_atom": 4.9, "centre_eV": -3.93, "lower_mark_eV": -6.6, "upper_mark_eV": -1.8}}, "shares_within_0.3_eV_of_the_valence_band_top_percent": {"Se 4p": 44, "S 3p": 26, "Ag 4d": 25, "Si 3p": 1, "the rest": 4}, "shares_within_0.3_eV_of_the_conduction_band_bottom_percent": {"Se 4p": 7, "S 3p": 5, "Ag 4d": 4, "Ba 5d": 4, "the rest": 80}, "shares_of_the_highest_filled_state_percent": {"Se 4p": 45, "S 3p": 28, "Ag 4d": 25, "the rest": 3}, "shares_of_the_lowest_empty_state_percent": {"Se 4p": 4, "Ag 4d": 4, "S 3p": 3, "Ba 5d": 3, "the rest": 86}}, "structure": {"cell": {"a": 10.534, "b": 6.846, "c": 7.009, "beta": 130.06}, "sites": [["Ag", "4c", 0.197, 0, 0.6848], ["Ba", "2a", 0, 0.0231, 0], ["Si", "2b", 0, 0.4932, 0.5], ["Se", "4c", 0.1475, 0.6894, 0.8432], ["S", "4c", 0.1583, 0.3188, 0.48]], "relaxed_in": "r²SCAN+rVV10", "starting_structure": "a calculated one from the Open Quantum Materials Database"}, "ground_state": {"method": "r²SCAN+rVV10", "program": "our DFT code", "energy_above_hull_meV_per_atom": 12, "magnetic_order": "none"}, "notes_on_the_results": {"notes": ["Part of Si 3p lies far down, among the s bands, which pull its lower mark down to −14.2 eV, and can pull its centre too, which comes out at −7.74 eV, so neither is given as a value.", "The highest energy at which Ba 5p holds most of the states is −12.87 eV, and the next band begins 4.50 eV above that.", "The rest of the states lies in shells that aren't named, such as most elements' outer s, or in no orbital, as between the atoms. At the conduction-band bottom it is so large that the named shells are a poor description. Most metals' empty p shells aren't projected on, so their neighbours' counts and shares take in part of that weight."]}, "run_times": {"this_property": ["Our DFT code, r²SCAN+rVV10 single point with density of states, 2 runs (8 atoms, 5×5×5 k-mesh, 12×12×12 k-mesh for the density of states): 54 to 55 s each on 16 vCPUs (AMD EPYC).", "Of these, the runs added for the analysis of the shells (methods run: r²SCAN+rVV10) used 15 vCPU-minutes.", "Of these, the runs added for the analysis of the band edges (methods run: r²SCAN+rVV10) used 14 vCPU-minutes.", "A calculation may also rest on runs that weren't added for it."]}}